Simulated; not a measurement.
{"series": "Gases splitting across Si–N in silicon-rich hydrogenated amorphous silicon nitride (SiN:H) with 13% H", "what_changes": "the gas", "about": "These values are gathered from the members' own records, and the series may have further members that aren't given here. A pair of members is compared in the methods that have both. The methods disagree on it if two put it in opposite orders, each by more than any stated margin, and it's otherwise too close to tell if one is within that margin. Signs are counted likewise. A percentage is null where the mean size is within the margin. Agreement between methods doesn't show that they're right.", "quantities": [{"quantity": "the lowest top over the free gas, in eV", "methods_and_checks": ["Plane-wave PAW DFT in VASP 6.6.1, at Γ, in periodic amorphous cells with no surface, which a learned potential quenched or annealed and DFT relaxed. The learned potential PET-MAD searched the bonds, and r²SCAN+rVV10 repeated a few. The other methods are single points at its structures. A molecule H–Y splits across a bond M–X, to give M–Y and X–H. It reacts, with no second one to help it, and energies have no zero-point term. A top is a path's highest saddle, and its barrier counts from the lowest minimum found before it, inside the film. A lowest value is among the few bonds that DFT repeated, and a typical one is a mean over about three near the potential's median. Energies over the free gas include the strain of making room in a cell of fixed volume, which a surface would spare, and which can outweigh the bonds' own energies in a dense film or for a large molecule. At a metal, Y usually ends among several cations, of which M is only one and needn't be the nearest, so a film's different bonds can give much the same products. In a silicate X may have no second Si, so that the reaction there cuts no bridge between two Si. These reactions missed our thin check against measurements: the lowest energies of reaction were about 1.1 eV (530%) too low, the measured ones lay between our lowest and typical ones, and one of three orders was wrong. In small molecules all four functionals put such tops about 0.2 eV (15%) under CCSD(T)'s, so their agreement doesn't bound the error. A typical value is also unsure by about 0.2 eV (11 to 27%), from the choice of bonds. In films with a metal, a harder search moved values by up to 0.4 eV (about half their size), and a large molecule's typical ones by far more."], "members": [{"member": "H₂", "r²SCAN+rVV10": 1.21, "r²SCAN": 1.3, "rev-vdW-DF2": 1.32, "PBE0-D3(BJ)": 1.07}, {"member": "NH₃", "r²SCAN+rVV10": 0.0, "r²SCAN": 0.27, "rev-vdW-DF2": 0.14, "PBE0-D3(BJ)": -0.05}, {"member": "H₂O", "r²SCAN+rVV10": -0.21, "r²SCAN": 0.02, "rev-vdW-DF2": -0.12, "PBE0-D3(BJ)": -0.15}, {"member": "HF", "note": "Of the 7 bonds studied, the molecule splits at another bond first at 1. M and X stay bonded.", "r²SCAN+rVV10": -0.37, "r²SCAN": -0.19, "rev-vdW-DF2": -0.33, "PBE0-D3(BJ)": -0.24}, {"member": "HCl", "note": "M and X stay bonded.", "r²SCAN+rVV10": -0.28, "r²SCAN": 0.05, "rev-vdW-DF2": -0.25, "PBE0-D3(BJ)": -0.3}, {"member": "HBr", "note": "Of the 5 bonds studied, the molecule falls apart with no barrier once it's put there at 2. The lowest start with no barrier lies about 0.5 eV over the free gas, in r²SCAN+rVV10. M and X stay bonded.", "r²SCAN+rVV10": -0.3, "r²SCAN": 0.1, "rev-vdW-DF2": -0.28, "PBE0-D3(BJ)": -0.41}], "agreement": {"margin": 0.1, "all methods": {"on_each_member's_sign": {"agree": 2, "disagree": 0, "too_close_to_tell": 4}, "on_each_pair's_order": {"agree": 8, "disagree": 1, "too_close_to_tell": 6}}, "r²SCAN against r²SCAN+rVV10": {"on_each_member's_sign": {"agree": 2, "disagree": 0, "too_close_to_tell": 4}, "on_each_pair's_order": {"agree": 10, "disagree": 0, "too_close_to_tell": 5}, "mean_difference": 0.25, "mean_absolute_difference_as_percent_of_the_mean_size": 63.3, "mean_absolute_difference_in_changes_between_members_as_percent_of_their_mean_size": 23.0}, "rev-vdW-DF2 against r²SCAN+rVV10": {"on_each_member's_sign": {"agree": 5, "disagree": 0, "too_close_to_tell": 1}, "on_each_pair's_order": {"agree": 10, "disagree": 0, "too_close_to_tell": 5}, "mean_difference": 0.0717, "mean_absolute_difference_as_percent_of_the_mean_size": 18.1, "mean_absolute_difference_in_changes_between_members_as_percent_of_their_mean_size": 10.0}, "PBE0-D3(BJ) against r²SCAN+rVV10": {"on_each_member's_sign": {"agree": 5, "disagree": 0, "too_close_to_tell": 1}, "on_each_pair's_order": {"agree": 8, "disagree": 0, "too_close_to_tell": 7}, "mean_difference": -0.0217, "mean_absolute_difference_as_percent_of_the_mean_size": 21.5, "mean_absolute_difference_in_changes_between_members_as_percent_of_their_mean_size": 21.3}}}, {"quantity": "the barrier at the bond with the lowest top, in eV", "methods_and_checks": ["Plane-wave PAW DFT in VASP 6.6.1, at Γ, in periodic amorphous cells with no surface, which a learned potential quenched or annealed and DFT relaxed. The learned potential PET-MAD searched the bonds, and r²SCAN+rVV10 repeated a few. The other methods are single points at its structures. A molecule H–Y splits across a bond M–X, to give M–Y and X–H. It reacts, with no second one to help it, and energies have no zero-point term. A top is a path's highest saddle, and its barrier counts from the lowest minimum found before it, inside the film. A lowest value is among the few bonds that DFT repeated, and a typical one is a mean over about three near the potential's median. Energies over the free gas include the strain of making room in a cell of fixed volume, which a surface would spare, and which can outweigh the bonds' own energies in a dense film or for a large molecule. At a metal, Y usually ends among several cations, of which M is only one and needn't be the nearest, so a film's different bonds can give much the same products. In a silicate X may have no second Si, so that the reaction there cuts no bridge between two Si. These reactions missed our thin check against measurements: the lowest energies of reaction were about 1.1 eV (530%) too low, the measured ones lay between our lowest and typical ones, and one of three orders was wrong. In small molecules all four functionals put such tops about 0.2 eV (15%) under CCSD(T)'s, so their agreement doesn't bound the error. A typical value is also unsure by about 0.2 eV (11 to 27%), from the choice of bonds. In films with a metal, a harder search moved values by up to 0.4 eV (about half their size), and a large molecule's typical ones by far more."], "members": [{"member": "H₂", "r²SCAN+rVV10": 1.32, "r²SCAN": 1.31, "rev-vdW-DF2": 1.44, "PBE0-D3(BJ)": 1.23}, {"member": "NH₃", "r²SCAN+rVV10": 0.96, "r²SCAN": 0.94, "rev-vdW-DF2": 1.01, "PBE0-D3(BJ)": 0.94}, {"member": "H₂O", "r²SCAN+rVV10": 0.43, "r²SCAN": 0.42, "rev-vdW-DF2": 0.43, "PBE0-D3(BJ)": 0.43}, {"member": "HF", "note": "Of the 7 bonds studied, the molecule splits at another bond first at 1. M and X stay bonded.", "r²SCAN+rVV10": 0.43, "r²SCAN": 0.43, "rev-vdW-DF2": 0.41, "PBE0-D3(BJ)": 0.45}, {"member": "HCl", "note": "M and X stay bonded.", "r²SCAN+rVV10": 0.15, "r²SCAN": 0.14, "rev-vdW-DF2": 0.14, "PBE0-D3(BJ)": 0.18}, {"member": "HBr", "note": "Of the 5 bonds studied, the molecule falls apart with no barrier once it's put there at 2. M and X stay bonded.", "r²SCAN+rVV10": 0.06, "r²SCAN": 0.06, "rev-vdW-DF2": 0.05, "PBE0-D3(BJ)": 0.09}], "agreement": {"margin": 0.1, "all methods": {"on_each_member's_sign": {"agree": 5, "disagree": 0, "too_close_to_tell": 1}, "on_each_pair's_order": {"agree": 13, "disagree": 0, "too_close_to_tell": 2}}, "r²SCAN against r²SCAN+rVV10": {"on_each_member's_sign": {"agree": 5, "disagree": 0, "too_close_to_tell": 1}, "on_each_pair's_order": {"agree": 13, "disagree": 0, "too_close_to_tell": 2}, "mean_difference": -0.00833, "mean_absolute_difference_as_percent_of_the_mean_size": 1.5, "mean_absolute_difference_in_changes_between_members_as_percent_of_their_mean_size": 1.5}, "rev-vdW-DF2 against r²SCAN+rVV10": {"on_each_member's_sign": {"agree": 5, "disagree": 0, "too_close_to_tell": 1}, "on_each_pair's_order": {"agree": 13, "disagree": 0, "too_close_to_tell": 2}, "mean_difference": 0.0217, "mean_absolute_difference_as_percent_of_the_mean_size": 6.3, "mean_absolute_difference_in_changes_between_members_as_percent_of_their_mean_size": 10.2}, "PBE0-D3(BJ) against r²SCAN+rVV10": {"on_each_member's_sign": {"agree": 5, "disagree": 0, "too_close_to_tell": 1}, "on_each_pair's_order": {"agree": 13, "disagree": 0, "too_close_to_tell": 2}, "mean_difference": -0.005, "mean_absolute_difference_as_percent_of_the_mean_size": 5.7, "mean_absolute_difference_in_changes_between_members_as_percent_of_their_mean_size": 8.8}}}, {"quantity": "the lowest energy of reaction, in eV"}, {"quantity": "a typical top over the free gas, in eV", "methods_and_checks": ["Plane-wave PAW DFT in VASP 6.6.1, at Γ, in periodic amorphous cells with no surface, which a learned potential quenched or annealed and DFT relaxed. The learned potential PET-MAD searched the bonds, and r²SCAN+rVV10 repeated a few. The other methods are single points at its structures. A molecule H–Y splits across a bond M–X, to give M–Y and X–H. It reacts, with no second one to help it, and energies have no zero-point term. A top is a path's highest saddle, and its barrier counts from the lowest minimum found before it, inside the film. A lowest value is among the few bonds that DFT repeated, and a typical one is a mean over about three near the potential's median. Energies over the free gas include the strain of making room in a cell of fixed volume, which a surface would spare, and which can outweigh the bonds' own energies in a dense film or for a large molecule. At a metal, Y usually ends among several cations, of which M is only one and needn't be the nearest, so a film's different bonds can give much the same products. In a silicate X may have no second Si, so that the reaction there cuts no bridge between two Si. These reactions missed our thin check against measurements: the lowest energies of reaction were about 1.1 eV (530%) too low, the measured ones lay between our lowest and typical ones, and one of three orders was wrong. In small molecules all four functionals put such tops about 0.2 eV (15%) under CCSD(T)'s, so their agreement doesn't bound the error. A typical value is also unsure by about 0.2 eV (11 to 27%), from the choice of bonds. In films with a metal, a harder search moved values by up to 0.4 eV (about half their size), and a large molecule's typical ones by far more."], "members": [{"member": "H₂", "note": "It's over 3 bonds. M and X stay bonded at 1 of them. A doubt at one of them: The path's stretches weren't all joined by saddles' own descents, so it may have a further hump.", "r²SCAN+rVV10": 2.47, "r²SCAN": 2.59, "rev-vdW-DF2": 2.42, "PBE0-D3(BJ)": 2.39}, {"member": "NH₃", "note": "It's over 3 bonds. The potential found a path of this reaction's own at only 15 of 24 random bonds. M and X stay bonded at 3 of them. A doubt at one of them: With the gas taken from the path's start, the film relaxes to a form 0.15 eV over its first, so energies over the bare film may be too high by as much, and the barrier off by as much. A doubt at one of them: The path's own end is only 0.10 eV under its top, so the way on to the products' lowest form may pass higher.", "r²SCAN+rVV10": 2.51, "r²SCAN": 2.8, "rev-vdW-DF2": 2.51, "PBE0-D3(BJ)": 2.39}, {"member": "H₂O", "note": "It's over 3 bonds. The potential found a path of this reaction's own at only 14 of 24 random bonds. M and X stay bonded at 3 of them.", "r²SCAN+rVV10": 1.31, "r²SCAN": 1.55, "rev-vdW-DF2": 1.34, "PBE0-D3(BJ)": 1.35}, {"member": "HF", "note": "It's over 3 bonds. The potential found a path of this reaction's own at only 13 of 24 random bonds. M and X stay bonded at 3 of them. A doubt at one of them: The path's own end is only 0.17 eV under its top, so the way on to the products' lowest form may pass higher.", "r²SCAN+rVV10": 0.86, "r²SCAN": 1.04, "rev-vdW-DF2": 0.9, "PBE0-D3(BJ)": 0.99}, {"member": "HCl", "note": "It's over 3 bonds. The potential found a path of this reaction's own at only 6 of 24 random bonds. M and X stay bonded at 2 of them. A doubt at one of them: The path's own end is only 0.08 eV under its top, so the way on to the products' lowest form may pass higher.", "r²SCAN+rVV10": 1.79, "r²SCAN": 2.14, "rev-vdW-DF2": 1.73, "PBE0-D3(BJ)": 1.66}, {"member": "HBr", "note": "Of the 3 typical bonds studied, the molecule falls apart with no barrier once it's put there at 2."}], "agreement": {"margin": 0.1, "all methods": {"on_each_member's_sign": {"agree": 5, "disagree": 0}, "on_each_pair's_order": {"agree": 9, "disagree": 0, "too_close_to_tell": 1}}, "r²SCAN against r²SCAN+rVV10": {"on_each_member's_sign": {"agree": 5, "disagree": 0}, "on_each_pair's_order": {"agree": 9, "disagree": 0, "too_close_to_tell": 1}, "mean_difference": 0.236, "mean_absolute_difference_as_percent_of_the_mean_size": 13.2, "mean_absolute_difference_in_changes_between_members_as_percent_of_their_mean_size": 12.8}, "rev-vdW-DF2 against r²SCAN+rVV10": {"on_each_member's_sign": {"agree": 5, "disagree": 0}, "on_each_pair's_order": {"agree": 9, "disagree": 0, "too_close_to_tell": 1}, "mean_difference": -0.008, "mean_absolute_difference_as_percent_of_the_mean_size": 2.0, "mean_absolute_difference_in_changes_between_members_as_percent_of_their_mean_size": 6.3}, "PBE0-D3(BJ) against r²SCAN+rVV10": {"on_each_member's_sign": {"agree": 5, "disagree": 0}, "on_each_pair's_order": {"agree": 9, "disagree": 0, "too_close_to_tell": 1}, "mean_difference": -0.032, "mean_absolute_difference_as_percent_of_the_mean_size": 5.6, "mean_absolute_difference_in_changes_between_members_as_percent_of_their_mean_size": 15.2}}}, {"quantity": "a typical barrier, in eV", "methods_and_checks": ["Plane-wave PAW DFT in VASP 6.6.1, at Γ, in periodic amorphous cells with no surface, which a learned potential quenched or annealed and DFT relaxed. The learned potential PET-MAD searched the bonds, and r²SCAN+rVV10 repeated a few. The other methods are single points at its structures. A molecule H–Y splits across a bond M–X, to give M–Y and X–H. It reacts, with no second one to help it, and energies have no zero-point term. A top is a path's highest saddle, and its barrier counts from the lowest minimum found before it, inside the film. A lowest value is among the few bonds that DFT repeated, and a typical one is a mean over about three near the potential's median. Energies over the free gas include the strain of making room in a cell of fixed volume, which a surface would spare, and which can outweigh the bonds' own energies in a dense film or for a large molecule. At a metal, Y usually ends among several cations, of which M is only one and needn't be the nearest, so a film's different bonds can give much the same products. In a silicate X may have no second Si, so that the reaction there cuts no bridge between two Si. These reactions missed our thin check against measurements: the lowest energies of reaction were about 1.1 eV (530%) too low, the measured ones lay between our lowest and typical ones, and one of three orders was wrong. In small molecules all four functionals put such tops about 0.2 eV (15%) under CCSD(T)'s, so their agreement doesn't bound the error. A typical value is also unsure by about 0.2 eV (11 to 27%), from the choice of bonds. In films with a metal, a harder search moved values by up to 0.4 eV (about half their size), and a large molecule's typical ones by far more."], "members": [{"member": "H₂", "note": "It's over 3 bonds. M and X stay bonded at 1 of them. A doubt at one of them: The path's stretches weren't all joined by saddles' own descents, so it may have a further hump.", "r²SCAN+rVV10": 2.35, "r²SCAN": 2.35, "rev-vdW-DF2": 2.29, "PBE0-D3(BJ)": 2.34}, {"member": "NH₃", "note": "It's over 3 bonds. The potential found a path of this reaction's own at only 15 of 24 random bonds. M and X stay bonded at 3 of them. A doubt at one of them: With the gas taken from the path's start, the film relaxes to a form 0.15 eV over its first, so energies over the bare film may be too high by as much, and the barrier off by as much. A doubt at one of them: The path's own end is only 0.10 eV under its top, so the way on to the products' lowest form may pass higher.", "r²SCAN+rVV10": 2.7, "r²SCAN": 2.71, "rev-vdW-DF2": 2.65, "PBE0-D3(BJ)": 2.65}, {"member": "H₂O", "note": "It's over 3 bonds. The potential found a path of this reaction's own at only 14 of 24 random bonds. M and X stay bonded at 3 of them.", "r²SCAN+rVV10": 1.9, "r²SCAN": 1.9, "rev-vdW-DF2": 1.84, "PBE0-D3(BJ)": 1.89}, {"member": "HF", "note": "It's over 3 bonds. The potential found a path of this reaction's own at only 13 of 24 random bonds. M and X stay bonded at 3 of them. A doubt at one of them: The path's own end is only 0.17 eV under its top, so the way on to the products' lowest form may pass higher.", "r²SCAN+rVV10": 1.28, "r²SCAN": 1.29, "rev-vdW-DF2": 1.25, "PBE0-D3(BJ)": 1.32}, {"member": "HCl", "note": "It's over 3 bonds. The potential found a path of this reaction's own at only 6 of 24 random bonds. M and X stay bonded at 2 of them. A doubt at one of them: The path's own end is only 0.08 eV under its top, so the way on to the products' lowest form may pass higher.", "r²SCAN+rVV10": 1.58, "r²SCAN": 1.58, "rev-vdW-DF2": 1.51, "PBE0-D3(BJ)": 1.57}, {"member": "HBr", "note": "Of the 3 typical bonds studied, the molecule falls apart with no barrier once it's put there at 2."}], "agreement": {"margin": 0.1, "all methods": {"on_each_member's_sign": {"agree": 5, "disagree": 0}, "on_each_pair's_order": {"agree": 10, "disagree": 0}}, "r²SCAN against r²SCAN+rVV10": {"on_each_member's_sign": {"agree": 5, "disagree": 0}, "on_each_pair's_order": {"agree": 10, "disagree": 0}, "mean_difference": 0.004, "mean_absolute_difference_as_percent_of_the_mean_size": 0.2, "mean_absolute_difference_in_changes_between_members_as_percent_of_their_mean_size": 0.8}, "rev-vdW-DF2 against r²SCAN+rVV10": {"on_each_member's_sign": {"agree": 5, "disagree": 0}, "on_each_pair's_order": {"agree": 10, "disagree": 0}, "mean_difference": -0.054, "mean_absolute_difference_as_percent_of_the_mean_size": 2.8, "mean_absolute_difference_in_changes_between_members_as_percent_of_their_mean_size": 2.5}, "PBE0-D3(BJ) against r²SCAN+rVV10": {"on_each_member's_sign": {"agree": 5, "disagree": 0}, "on_each_pair's_order": {"agree": 10, "disagree": 0}, "mean_difference": -0.008, "mean_absolute_difference_as_percent_of_the_mean_size": 1.2, "mean_absolute_difference_in_changes_between_members_as_percent_of_their_mean_size": 5.0}}}, {"quantity": "a typical energy of reaction, in eV", "methods_and_checks": ["Plane-wave PAW DFT in VASP 6.6.1, at Γ, in periodic amorphous cells with no surface, which a learned potential quenched or annealed and DFT relaxed. The learned potential PET-MAD searched the bonds, and r²SCAN+rVV10 repeated a few. The other methods are single points at its structures. A molecule H–Y splits across a bond M–X, to give M–Y and X–H. It reacts, with no second one to help it, and energies have no zero-point term. A top is a path's highest saddle, and its barrier counts from the lowest minimum found before it, inside the film. A lowest value is among the few bonds that DFT repeated, and a typical one is a mean over about three near the potential's median. Energies over the free gas include the strain of making room in a cell of fixed volume, which a surface would spare, and which can outweigh the bonds' own energies in a dense film or for a large molecule. At a metal, Y usually ends among several cations, of which M is only one and needn't be the nearest, so a film's different bonds can give much the same products. In a silicate X may have no second Si, so that the reaction there cuts no bridge between two Si. These reactions missed our thin check against measurements: the lowest energies of reaction were about 1.1 eV (530%) too low, the measured ones lay between our lowest and typical ones, and one of three orders was wrong. In small molecules all four functionals put such tops about 0.2 eV (15%) under CCSD(T)'s, so their agreement doesn't bound the error. A typical value is also unsure by about 0.2 eV (11 to 27%), from the choice of bonds. In films with a metal, a harder search moved values by up to 0.4 eV (about half their size), and a large molecule's typical ones by far more."], "members": [{"member": "H₂", "note": "It's over 3 bonds. M and X stay bonded at 1 of them.", "r²SCAN+rVV10": 1.11, "r²SCAN": 1.21, "rev-vdW-DF2": 1.12, "PBE0-D3(BJ)": 0.95}, {"member": "NH₃", "note": "It's over 3 bonds. The potential found a path of this reaction's own at only 15 of 24 random bonds. M and X stay bonded at 3 of them. A doubt at one of them: With the gas taken from the path's start, the film relaxes to a form 0.15 eV over its first, so energies over the bare film may be too high by as much, and the barrier off by as much.", "r²SCAN+rVV10": 1.59, "r²SCAN": 1.88, "rev-vdW-DF2": 1.58, "PBE0-D3(BJ)": 1.43}, {"member": "H₂O", "note": "It's over 3 bonds. The potential found a path of this reaction's own at only 14 of 24 random bonds. M and X stay bonded at 3 of them.", "r²SCAN+rVV10": 0.52, "r²SCAN": 0.76, "rev-vdW-DF2": 0.58, "PBE0-D3(BJ)": 0.54}, {"member": "HF", "note": "It's over 3 bonds. The potential found a path of this reaction's own at only 13 of 24 random bonds. M and X stay bonded at 3 of them.", "r²SCAN+rVV10": 0.54, "r²SCAN": 0.72, "rev-vdW-DF2": 0.64, "PBE0-D3(BJ)": 0.65}, {"member": "HCl", "note": "It's over 3 bonds. The potential found a path of this reaction's own at only 6 of 24 random bonds. M and X stay bonded at 2 of them.", "r²SCAN+rVV10": 0.66, "r²SCAN": 1.01, "rev-vdW-DF2": 0.67, "PBE0-D3(BJ)": 0.48}, {"member": "HBr", "note": "It's over 3 bonds. The potential found a path of this reaction's own at only 5 of 24 random bonds. M and X stay bonded at 2 of them.", "r²SCAN+rVV10": 0.14, "r²SCAN": 0.55, "rev-vdW-DF2": 0.15, "PBE0-D3(BJ)": -0.18}], "agreement": {"margin": 0.1, "all methods": {"on_each_member's_sign": {"agree": 5, "disagree": 1}, "on_each_pair's_order": {"agree": 12, "disagree": 1, "too_close_to_tell": 2}}, "r²SCAN against r²SCAN+rVV10": {"on_each_member's_sign": {"agree": 6, "disagree": 0}, "on_each_pair's_order": {"agree": 14, "disagree": 0, "too_close_to_tell": 1}, "mean_difference": 0.262, "mean_absolute_difference_as_percent_of_the_mean_size": 34.4, "mean_absolute_difference_in_changes_between_members_as_percent_of_their_mean_size": 23.1}, "rev-vdW-DF2 against r²SCAN+rVV10": {"on_each_member's_sign": {"agree": 6, "disagree": 0}, "on_each_pair's_order": {"agree": 12, "disagree": 0, "too_close_to_tell": 3}, "mean_difference": 0.03, "mean_absolute_difference_as_percent_of_the_mean_size": 4.4, "mean_absolute_difference_in_changes_between_members_as_percent_of_their_mean_size": 7.7}, "PBE0-D3(BJ) against r²SCAN+rVV10": {"on_each_member's_sign": {"agree": 5, "disagree": 1}, "on_each_pair's_order": {"agree": 12, "disagree": 1, "too_close_to_tell": 2}, "mean_difference": -0.115, "mean_absolute_difference_as_percent_of_the_mean_size": 20.8, "mean_absolute_difference_in_changes_between_members_as_percent_of_their_mean_size": 30.1}}}]}